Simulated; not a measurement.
{"formula": "TiMnFeSi", "space_group": "F-43m", "property": "plasma frequency and Fermi velocity", "method": {"name": "r²SCAN", "program": "The DFT code and BoltzTraP2 26.3.1", "known_error": "In our tests on 28 metals, its plasma frequencies missed the measured ones by 13% in the median and were mostly too high, most of all in the magnets Fe and FeSn, at 1.7 and 2.6 times the measured."}, "notes": ["BoltzTraP2 interpolated the bands from 145 irreducible k-points. The sums over the Fermi surface are at 300 K, without spin–orbit coupling. The plasma frequency is Drude's, unscreened. All electrons are taken to have one mean free path λ, which isn't calculated. Correlations that make electrons heavier are left out.", "These are the figures of the magnetic order that is given, and can change much with that order.", "The remaining notes are on the crystal's structure and ground state.", "r²SCAN puts the magnetic metals Cr, Fe and Co too low in energy beside many of their compounds, so one that has been made can seem unstable, most of all where that element is among its competing phases.", "r²SCAN can give a metal moments that are too large, or that the real one lacks, and can choose the wrong order."], "structure": {"cell": {"a": 5.693}, "sites": [["Ti", "4a", 0, 0, 0], ["Mn", "4c", 0.25, 0.25, 0.25], ["Fe", "4d", 0.75, 0.75, 0.75], ["Si", "4b", 0.5, 0.5, 0.5]], "relaxed_in": "r²SCAN", "starting_structure": "a calculated one from the Open Quantum Materials Database"}, "values": {"plasma_frequency_eV": 2.85, "rms_fermi_velocity_1e5_m_per_s": 2.17, "resistivity_times_mean_free_path_1e-16_ohm_m2": 14.0, "spin_polarisation_of_current_percent": -98}, "ground_state": {"method": "r²SCAN", "program": "dft", "energy_above_hull_meV_per_atom": 101, "magnetic_order": "ferromagnetic"}, "notes_on_the_results": {"notes": ["The mean plasma frequency is 0.25 eV for the majority spin and 2.84 eV for the minority spin, which add in squares. In these sums the two spins have 0.01 and 0.75 states per eV and atom, with root-mean-square velocities of 2.02 and 2.17 × 10⁵ m/s. With one relaxation time, the current's spin polarisation is 98%, in favour of the minority spin."]}, "run_times": {"this_property": ["r²SCAN single point with band energies, 3 runs (4 atoms, 17×17×17 k-mesh, spin-polarised): from 28 s (bands at 72 k-points) to 32 s (bands at 145 k-points) on 4 vCPUs (Intel Xeon), summing to 89 s.", "BoltzTraP2, band interpolation and Boltzmann transport, 2 runs (4 atoms, 6 bands): 7 s (72 irreducible k-points) and 7 s (145 irreducible k-points) on 4 vCPUs (AMD EPYC).", "Together these used 6.9 vCPU-minutes."]}}